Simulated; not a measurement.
{"formula": "K3EuGe2O7", "space_group": "P6_3/mmc", "property": "refractive index and optical absorption", "method": {"name": "r²SCAN by independent particles, moved to HSE06's gap, without excitons, local fields, phonons or spin–orbit coupling", "program": "dft", "known_error": "We have no test on magnets, and in our tests on 54 other crystals with direct gaps over 1.2 eV, it missed the refractive index measured below the gap by 3% on average."}, "notes": ["Spin–orbit coupling, which is left out, splits a partly filled f shell, and may change the gap and this spectrum markedly.", "The onsets share the error of HSE06's gap. We have no test on trivalent europium, whose empty 4f level may set the gap, and in our tests on three chalcogenides of divalent europium, whose gaps start from 4f levels, HSE06 was 1 to 1.5 eV narrower than the measured gap.", "The remaining notes are on the crystal's structure and ground state.", "r²SCAN puts Eu's filled 4f levels too high, which narrows the gap of a compound of divalent Eu or closes it, and its volume can be 5% too small. It also binds trivalent Eu too weakly, by about 0.6 eV for each Eu atom beyond its usual error, in our test against measurement.", "Beside the open 4f shell of trivalent Ce, Eu or Yb, the gap in r²SCAN usually opens at the 4f levels, and was 4 to 8 times too narrow in our tests on five oxides.", "r²SCAN can choose the wrong magnetic order, or give one to a crystal that really has none."], "caution": "Some of these results are doubtful; see the notes after them.", "values": {"refractive_index_at_long_wavelengths": 1.58, "electronic_permittivity": 2.51, "refractive_index_at_589_nm": 1.6, "refractive_index_at_589_nm_by_polarisation": {"across c": 1.6, "along c": 1.61}, "birefringence_at_long_wavelengths": 0.007, "birefringence_at_589_nm": 0.008, "abbe_number": 52, "onset_of_direct_absorption_at_1_per_μm_eV": 3.85, "onset_above_band_gap_eV": 0.07, "onset_of_direct_absorption_at_10_per_μm_eV": 8.21, "direct_absorption_at_589_nm_per_μm": 0, "efficiency_of_an_ideal_solar_cell_0.5_μm_thick_by_direct_absorption_percent": 0.2}, "structure": {"cell": {"a": 5.996, "c": 14.838}, "sites": [["K", "2b", 0, 0, 0.25], ["K", "4f", "1/3", "2/3", 0.5837], ["Eu", "2a", 0, 0, 0], ["Ge", "4f", "1/3", "2/3", 0.1311], ["O", "2c", "1/3", "2/3", 0.25], ["O", "12k", 0.1742, 0.3484, 0.0948]], "relaxed_in": "r²SCAN", "starting_structure": "a guess, made by putting other elements into another crystal's structure, and relaxing or resizing it with learned potentials"}, "ground_state": {"method": "r²SCAN", "program": "dft", "energy_above_hull_meV_per_atom": 0, "magnetic_order": "ferromagnetic", "kind_of_order_is_decided_in_this_method": false}, "notes_on_the_results": {"notes": ["Every transition is moved up by 3.07 eV, which makes the least direct gap 3.78 eV, as in HSE06. That is also its band gap.", "The transition across r²SCAN's least direct gap, at Γ, is forbidden or nearly so: its Kane energy 2|p|²/m is under 0.01 eV. No transition at that point up to 3.0 eV higher has a mean Kane energy of 1 eV.", "The polarisations' onsets lie close together: their spread, from where one reaches 1 per μm to where all do, is 0.02 eV.", "Up to 11 eV, the mean ε₂, smoothed by 0.1 eV, has peaks of 0.45 at 5.5 eV and 2.4 at 10.0 eV.", "The shift exceeds the gap that it corrects, so the strength of the absorption near the edge is uncertain. Where that absorption is strong, the index is uncertain too, even at long wavelengths. In a magnet one shift for all transitions is crude, and those within an ion's own shell, which colour many such crystals, are missing. r²SCAN misplaces the f levels of Eu, so the transitions from or to them are unreliable.", "The remaining notes are on the crystal's structure and ground state.", "Its Eu has a moment of about 6 μB, which marks it as trivalent, or nearly so. The real trivalent ion has no moment in its ground state, since its orbital moment, which is left out here, cancels its spin. r²SCAN also puts its one empty majority-spin 4f level at or just above the Fermi level, which closes any real gap or makes it far too narrow.", "The magnetic order is undecided, since the lowest states are too close to rank with confidence.", "The gap depends on the order: in r²SCAN and on the same k-points, another state, with opposed spins and no net moment, has a gap that is 0.08 eV wider."]}, "run_times": {"this_property": ["HSE06 single point with band energies (26 atoms, 32 k-points, bands at 2 k-points, spin-polarised): 2.2 min on 16 vCPUs (Intel Xeon).", "r²SCAN single point with independent-particle optics (26 atoms, 144 k-points, 236 bands, k·p interpolation between the k-points, spin-polarised): 2.0 min on 16 vCPUs (Intel Xeon).", "r²SCAN single point with independent-particle optics (26 atoms, 144 k-points, 1 k-point for the optics, 60 empty bands, spin-polarised): 58 s on 16 vCPUs (Intel Xeon).", "Together these used 84 vCPU-minutes."]}}